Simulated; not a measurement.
{"formula": "Tl2CuAuSe4", "space_group": "I-4", "property": "plasma frequency and Fermi velocity", "method": {"name": "r²SCAN+rVV10", "program": "The DFT code and BoltzTraP2 26.3.1", "known_error": "In our tests on 28 metals, its plasma frequencies missed the measured ones by 13% in the median and were mostly too high, most of all in the magnets Fe and FeSn, at 1.7 and 2.6 times the measured."}, "notes": ["BoltzTraP2 interpolated the bands from 2795 irreducible k-points. The sums over the Fermi surface are at 300 K, without spin–orbit coupling. The plasma frequency is Drude's, unscreened. All electrons are taken to have one mean free path λ, which isn't calculated. Correlations that make electrons heavier are left out.", "The remaining notes are on the crystal's structure and ground state.", "r²SCAN+rVV10 puts Cu's and Ag's filled d levels too high, so such a compound's gap is typically 0.6 to 1.1 eV too narrow, and can close."], "caution": "Some of these results are doubtful; see the notes after them.", "values": {"plasma_frequency_eV": 0.35, "rms_fermi_velocity_1e5_m_per_s": 2.01, "resistivity_times_mean_free_path_1e-16_ohm_m2": 853, "lowest_plasma_frequency_eV": 0.33, "highest_plasma_frequency_eV": 0.36, "resistivity_times_mean_free_path_along_best_axis_1e-16_ohm_m2": 825, "resistivity_times_mean_free_path_along_worst_axis_1e-16_ohm_m2": 915}, "structure": {"cell": {"a": 5.951, "c": 12.099}, "sites": [["Tl", "2a", 0, 0, 0], ["Tl", "2c", 0, 0.5, 0.25], ["Cu", "2b", 0, 0, 0.5], ["Au", "2d", 0, 0.5, 0.75], ["Se", "8g", 0.2175, 0.2355, 0.6189]], "relaxed_in": "r²SCAN+rVV10", "starting_structure": "a calculated one from the Open Quantum Materials Database"}, "ground_state": {"method": "r²SCAN+rVV10", "program": "dft", "energy_above_hull_meV_per_atom": 88, "magnetic_order": "none"}, "notes_on_the_results": {"notes": ["The plasma frequency is 0.36 eV in the ab plane and 0.33 along c, with a root mean square of 0.35. On their own k-mesh, these sums have 0.032 states per eV and atom at the Fermi level.", "The resistivity times λ is 825 × 10⁻¹⁶ Ω m² in the ab plane and 915 along c, with a harmonic mean of 853.", "In this method it has few carriers, whose number rests on a slight overlap of the bands, so these figures are only rough."]}, "run_times": {"this_property": ["r²SCAN+rVV10 single point with band energies, 10 runs (8 atoms, 200 k-points): from 15 s (bands at 320 k-points) to 83 s (bands at 1,061 k-points) on 16 vCPUs, summing to 6.8 min.", "BoltzTraP2, band interpolation and Boltzmann transport, 5 runs (8 atoms, 4 bands): from 2 s (67 irreducible k-points) to 38 s (2,795 irreducible k-points) on 4 vCPUs (Intel Xeon), summing to 51 s.", "Together these used 1.9 vCPU-hours."]}}